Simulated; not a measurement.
{"formula": "Sc2Pt4GaSi", "space_group": "Amm2", "property": "electric field gradients and quadrupole couplings", "method": {"name": "r²SCAN", "program": "dft", "known_error": "These runs use's own PAW data, which differ from the ground state's."}, "notes": ["The gradients are for atoms at rest. Vzz is the tensor's principal value of largest size. A coupling is the size of eQVzz/h, for the isotope's tabulated quadrupole moment Q (Stone, IAEA, INDC(NDS)-0833, 2021). A site's number counts its element's sites in the structure's order.", "Spin–orbit coupling is left out, which can move the gradients at and beside Pt. In our tests it moved some heavy elements' by next to nothing, and Bi's in Bi₂Se₃ by over half."], "caution": "Some of these results are doubtful; see the notes after them.", "values": {"sites": {"Sc1": {"Vzz_1e21_V_per_m2": 1.81, "asymmetry": 0.47, "isotope": "45Sc", "quadrupole_coupling_size_MHz": 9.65, "highest_NQR_line_MHz": 2.02}, "Sc2": {"Vzz_1e21_V_per_m2": 2.11, "asymmetry": 0.32, "isotope": "45Sc", "quadrupole_coupling_size_MHz": 11.2, "highest_NQR_line_MHz": 2.38}, "Pt1": {"Vzz_1e21_V_per_m2": 21.3, "asymmetry": 0.54, "Vzz_axis": "along b"}, "Pt2": {"Vzz_1e21_V_per_m2": 24.9, "asymmetry": 0.68, "Vzz_axis": "along b"}, "Ga": {"Vzz_1e21_V_per_m2": -4.54, "asymmetry": 0.79, "isotope": "69Ga", "quadrupole_coupling_size_MHz": 18.8, "highest_NQR_line_MHz": 10.3}, "Si": {"Vzz_1e21_V_per_m2": 1.74, "asymmetry": 0.78}}}, "structure": {"cell": {"a": 7.144, "b": 3.545, "c": 10.216}, "sites": [["Sc", "2a", 0, 0, 0], ["Sc", "2b", 0.5, 0, 0.0819], ["Pt", "4c", 0.2086, 0, 0.6717], ["Pt", "4c", 0.3044, 0, 0.4049], ["Ga", "2a", 0, 0, 0.2789], ["Si", "2b", 0.5, 0, 0.8026]], "relaxed_in": "r²SCAN", "starting_structure": "a calculated one from the Open Quantum Materials Database"}, "ground_state": {"method": "r²SCAN", "program": "dft", "energy_above_hull_meV_per_atom": 6, "magnetic_order": "none"}, "notes_on_the_results": {"notes": ["By Löwdin's projections in the DFT code, Pt1's d orbitals hold 9.01 electrons, and dxy + dx²−y² − (dxz + dyz)/2 − dz² is −0.08, with z along the axis of Vzz; Pt2's d orbitals hold 9.00 electrons, and dxy + dx²−y² − (dxz + dyz)/2 − dz² is −0.02, with z along the axis of Vzz. These counts move charge from anions to cations, so they compare only between sites with like neighbours, and to about 0.03 electron. A positive imbalance makes Vzz more positive, but uneven p orbitals, which aren't counted, often outweigh it.", "The gradient at Pt1 and Pt2 is what is left of large parts that cancel.", "At Sc1, Sc2, Ga and Si, a coarser mesh of k-points may change the gradient by up to a quarter, or by 0.04 × 10²¹ V/m² where it is small.", "We haven't compared a gradient at Pt1 and Pt2 with measurement, so the known error doesn't cover it."]}, "run_times": {"this_property": ["r²SCAN single point with electric field gradients (8 atoms, 3,072 k-points): 84 s on 4 vCPUs (Intel Xeon).", "r²SCAN single point with electric field gradients on a coarser k-mesh as a check (8 atoms, 1,500 k-points): 1.9 min on 4 vCPUs (Intel Xeon).", "r²SCAN single point (8 atoms, 750 k-points): 54 s on 4 vCPUs (AMD EPYC).", "Together these used 17 vCPU-minutes."]}}